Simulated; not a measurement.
{"formula": "TiAuGa", "space_group": "F-43m", "property": "Pockels effect", "method": {"name": "r²SCAN perturbation theory for χ⁽²⁾, the Raman tensors, the Born charges and the vibrations at Γ, in a clamped cell at 0 K and at low optical frequency", "program": "The DFT code, with our own scripts for combining those by Veithen, Gonze and Ghosez's formula", "known_error": "In our tests on three crystals whose gaps in r²SCAN are under 1.5 eV, CdSe's r was 0.9 times the measured one, GaAs's 1.4 times, and CuCl's had the wrong sign."}, "notes": ["r is in Voigt's notation, with x, y and z along a, b and c. Symmetry gives the entries that aren't listed, and all change sign in the inverted crystal.", "Each largest value is over all polarisations of the light and directions of the field. The field's sense, which isn't given, is the one that makes r positive, and its parts' signs follow that.", "A field E changes the refractive index n by −n³rE/2.", "A direction in square brackets is a lattice vector's.", "The values leave out spin–orbit coupling.", "The remaining notes are on the crystal's structure and ground state.", "In an intermetallic compound, boride, carbide or silicide of a transition metal, the gap in r²SCAN can be too wide as well as too narrow.", "With spin–orbit coupling a gap in r²SCAN is usually too narrow, so it needn't be nearer the real one than the gap without."], "caution": "The crystal's structure or ground state is in some doubt; see the notes after the results.", "structure": {"cell": {"a": 6.049}, "sites": [["Ti", "4a", 0, 0, 0], ["Au", "4c", 0.25, 0.25, 0.25], ["Ga", "4b", 0.5, 0.5, 0.5]], "relaxed_in": "r²SCAN", "starting_structure": "a calculated one from the Alexandria database"}, "values": {"largest_r_pm_per_V": 0.44, "largest_n3r_pm_per_V": 46.8, "largest_n3r_over_the_permittivity_along_the_field_pm_per_V": 1.8, "of_the_largest_r": {"light_polarised": "along [111]", "field": "along [111]", "electrons_part_pm_per_V": -0.11, "ions_part_pm_per_V": 0.55, "clamped_permittivity_along_the_field": 26.0, "vibrations_that_give_most": [{"frequency_cm-1": 229, "part_pm_per_V": 0.73, "kinetic_energy": "83% on Ti and 17% on Au"}, {"frequency_cm-1": 180, "part_pm_per_V": -0.18, "kinetic_energy": "77% on Ga and 21% on Au"}]}, "r_pm_per_V": {"r41": -0.38}, "electrons_parts_pm_per_V": {"r41": 0.09}, "ions_parts_pm_per_V": {"r41": -0.48}, "refractive_index": 4.725}, "ground_state": {"method": "r²SCAN", "program": "dft", "energy_above_hull_meV_per_atom": 17, "magnetic_order": "none"}, "notes_on_the_results": {"notes": ["The electrons' response keeps r²SCAN's own gap, which is about 0.8 eV on its k-mesh, though a mesh can miss the band edges. The cell is clamped, as above its acoustic resonances, so the part that a piezoelectric strain adds is left out.", "The product n³r is largest for about the same light and field as r.", "The ratio of n³r to the clamped permittivity along the field is largest for about the same light and field as r.", "The remaining notes are on the crystal's structure and ground state.", "The crystal lies 17 meV per atom above another structure of this formula, one from our own calculations in space group P6_3mc."]}, "run_times": {"this_property": ["r²SCAN DFPT Raman tensors and χ⁽²⁾ with their ground state (3 atoms, 6×6×6 k-mesh, 8×8×8 k-mesh for the density and further k-points of its own for the field's response): 34 s on 16 vCPUs (Intel Xeon).", "r²SCAN DFPT Γ-point phonons, permittivity and Born charges with their ground state (3 atoms, 432 k-points, further k-points of its own for the field's response): 24 s on 4 vCPUs (Intel Xeon).", "Together these used 11 vCPU-minutes."]}}